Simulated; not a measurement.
{"formula": "Na2TlHgF8", "space_group": "P-1", "property": "magnetic ground state among collinear orders", "method": {"name": "r²SCAN", "program": "dft", "known_error": "On insulators without a U in our tests, it told rightly whether a magnet has a net moment or is an antiferromagnet in 124 of 135, missed measured ordered moments by 0.4 μB on average, and gave an order to 9 of 22 that really have none. Its competing phases and elements may have used any of our builds. Put on one zero, their energies agreed within 0.13 meV per atom in nine of ten, but about one magnetic run in fifty ended in another state."}, "notes": ["The moments are spins alone, and a site's is that within a sphere whose radius is about 0.4 of its atom's shortest bond.", "A label such as F2 counts that element's sites, in the structure's order.", "The values with spin–orbit coupling rest on a further run, with no atom moved and the spins started along c. All the others leave it out."], "caution": "Some of these results are doubtful; see the notes after them.", "values": {"magnetic_order": "antiferromagnetic", "kind_of_order_is_decided_in_this_method": false, "net_moment_μB_per_formula_unit": 0.0, "site_moments_μB": {"Hg": [0.33, -0.33], "F2": [0.16, -0.16], "F3": [0.16, -0.16]}, "with_spin_orbit": {"sizes_of_spin_moments_μB": {"Hg": 0.32, "F": {"from": 0.0, "to": 0.16}}}, "without_it_on_the_same_k_points": {"sizes_of_spin_moments_μB": {"Hg": 0.33, "F": {"from": 0.0, "to": 0.16}}}, "list_of_orders": [{"order": "the ground state's order (spins opposed in none of the Hg–Hg pairs at 3.82 Å, all at 5.44 Å and all at 7.82 Å)", "energy_meV_per_magnetic_atom": -0.5}, {"order": "spins opposed in none of the Hg–Hg pairs at 3.82 Å, all at 5.44 Å and none at 7.82 Å", "energy_meV_per_magnetic_atom": -0.5}, {"order": "spins opposed in none of the Hg–Hg pairs at 3.82 Å, none at 5.44 Å and all at 7.82 Å", "energy_meV_per_magnetic_atom": 0.0}, {"order": "parallel spins", "energy_meV_per_magnetic_atom": 0}, {"order": "spins opposed in all of the Hg–Hg pairs at 3.82 Å, none at 5.44 Å and all at 7.82 Å", "energy_meV_per_magnetic_atom": 0.9}]}, "structure": {"cell": {"a": 3.817, "b": 5.436, "c": 7.824, "alpha": 84.88, "beta": 89.66, "gamma": 86.32}, "sites": [["Na", "2i", 0.4992, 0.4996, 0.7545], ["Tl", "1a", 0, 0, 0], ["Hg", "1b", 0, 0, 0.5], ["F", "2i", 0.0257, 0.2553, 0.7794], ["F", "2i", 0.0375, 0.2211, 0.2694], ["F", "2i", 0.4398, 0.7584, 0.4806], ["F", "2i", 0.4872, 0.7664, 0.9729]], "relaxed_in": "r²SCAN", "starting_structure": "a calculated one from the Alexandria database"}, "ground_state": {"method": "r²SCAN", "program": "dft", "energy_above_hull_meV_per_atom": 21}, "notes_on_the_results": {"notes": ["By their coarse meshes of k-points, the list's energies can be several meV off.", "The magnetic order is undecided, since the lowest states are too close to rank with confidence. One of them has a net moment of 1.0 μB per formula unit, and the values are for another. Spins are parallel out to 3.82 Å, and opposed in all of the Hg–Hg pairs at 5.44 Å and in all at 6.44 Å. The spins form alternating (011) layers, 4.6 Å apart.", "This is the lowest state found from nine collinear starts. The list's distances and energies, per Hg, are from rougher runs with fewer k-points, on the structure relaxed from parallel spins. With the full k-points, and relaxed only where that promised a gain, this state lies 0.5 meV per Hg below parallel spins. Relaxing this order promised next to no gain, so its structure is the one to which the parallel start relaxed. The gap depends on the order: in r²SCAN and on the same k-points, another state, with a net moment of 1.0 μB per formula unit, has a gap that is 0.12 eV narrower. The list leaves out further states, from +0.9 up.", "At its size, the gap in r²SCAN is typically 20 to 40% too narrow, by our tests, and can be under half the real one."]}}